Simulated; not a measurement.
{"subject": "cubic BN with Si on 6.25% of the N sites (5.3×10²¹ cm⁻³)", "series": ["Dopants on 6.25% of the N sites of cubic BN (5.3×10²¹ cm⁻³)", "Si on N in cubic BN"], "host": {"name": "cubic BN", "space_group": "F-43m", "conventional_vectors_ang": {"a": [3.61, 0.0, 0.0], "b": [0.0, 3.61, 0.0], "c": [0.0, 0.0, 3.61]}, "about": "Its lattice was relaxed beforehand in our DFT code, with r²SCAN.", "conduction_edge_at": "X", "valence_edge_at": "Γ"}, "cell": {"about": "One neutral dopant in a periodic cell with the undoped lattice, so the dopants form an ordered array, all of them substitutional, with no pairs, clusters or compensating defects. It doesn't show whether so much can be dissolved, or how much of it would be active in a real sample. In particular, one neutral dopant can't form a negative DX centre by taking another's electron.", "formula": "B16N15Si", "nearest_dopants_apart_ang": 6.3, "vectors_ang": [[-3.61, 3.61, 3.61], [3.61, -3.61, 3.61], [3.61, 3.61, -3.61]]}, "structure": {"method": "r²SCAN in VASP 6.6.1 (our patched build), on a k-mesh of 4×4×4, shifted off Γ, with our own optimiser. PBEsol first relaxed 6 starts with no symmetry in a cell of 64 atoms: the dopant on its site, with its neighbours moved out or in, with a bond broken in either of two ways, and shaken. r²SCAN then relaxed the lowest few there, each with the symmetry that it nearly had, and the best once more with no symmetry and a bond stretched. The lowest, and up to three others that might be lower at this concentration, were then relaxed in this cell. A form with less symmetry is taken only if it's lower by about 0.03 eV. In r²SCAN, a dopant whose valence differs from the replaced atom's began with a moment, and unless one is given lost it, or was lower without it. A hybrid's own relaxation, which wasn't run, might trap a carrier that this leaves free.", "site": "N site, beside 4 B", "point_group": "-43m", "keeps_the_site's_symmetry": true, "dopant's_move_ang": 0.0, "bonds_ang": ["B 1.804", "B 1.804", "B 1.804", "B 1.804"], "moment_bohr_magnetons": 1.0, "the_replaced_atom's_bonds_ang": ["B 1.563", "B 1.563", "B 1.563", "B 1.563"], "atoms_near_the_dopant_ang": ["Si 0.000 0.000 0.000", "B -1.042 1.042 1.042", "B -1.042 -1.042 -1.042", "B 1.042 1.042 -1.042", "B 1.042 -1.042 1.042", "N 0.006 -1.844 1.844", "N 0.006 1.844 -1.844", "N -1.844 0.006 1.844", "N 1.844 1.844 -0.006", "N 1.844 -0.006 1.844", "N -1.844 1.844 0.006", "N -0.006 1.844 1.844", "N -0.005 -1.844 -1.844", "N 1.844 0.006 -1.844", "N 1.844 -1.844 0.006", "N -1.844 -0.005 -1.844", "N -1.844 -1.844 -0.005", "B -0.886 -0.886 2.717", "B 2.717 0.886 0.886", "B -0.886 2.717 -0.886", "B 0.886 -2.717 -0.886", "B 0.886 2.717 0.886", "B 0.886 0.886 2.717", "B 0.886 -0.886 -2.717", "B -0.886 -2.717 0.886", "B 2.717 -0.886 -0.886", "B -0.886 0.886 -2.717", "B -2.717 0.886 -0.886", "B -2.717 -0.886 0.886"], "other_forms": [{"energy_over_it_eV": 0.0, "site": "N site, beside 4 B", "point_group": "3m", "keeps_the_site's_symmetry": false, "dopant's_move_ang": 0.04, "bonds_ang": ["B 1.784", "B 1.784", "B 1.784", "B 1.885"], "moment_bohr_magnetons": 1.0}], "notes": ["Another site or form lies close, and the other methods might prefer it."]}, "lattice_strain": {"method": "r²SCAN in VASP 6.6.1 (our patched build): the doped cell's stress, less the undoped cell's and corrected for the plane waves' cutoff and the forces left on its atoms, over the host's stiffness. This is the strain that would free the cell, to first order, averaged over the dopant's orientations. It includes the free carriers' own effect. The bands below are at the undoped lattice, and the gap's further change is the undoped host's under this strain, in r²SCAN.", "known_error": "Against measured lattices, for 17 dopants in Si, Ge, diamond, GaAs, GaSb and two oxides, the median error in the strain over the dopants' density was 0.25 Å³, or 9%, with every sign right, which passed our check. In those oxides, Nb's in SrTiO₃ was 1% too large, and Sn's in In₂O₃ 37% too small. It has no layered host.", "mean_linear_strain_percent": 2.189, "linear_strain_over_the_dopants'_density_ang3": 4.12, "gap's_further_change_eV": -0.086}, "bands": {"method": "Each method is a self-consistent run in VASP 6.6.1 (our patched build) on the structure above, with a Gaussian smearing of 0.08 eV and no spin–orbit coupling. Our own script unfolds its orbitals by projecting them on the host's Bloch states. A doped cell's band edge is where most of the weight of the host's edge state has gone, so the dopant's own states may lie in the gap beyond it. Where the dopant splits degenerate states, an edge or valley is the mean of those that fold onto one k-point of the cell. Changes are from the same cell with no dopant, and an edge's own shift is against the mean potential at the cores of the host's atoms beyond the dopant's neighbours. A share on an atom is that of the weight within all the atoms' spheres. Carriers count as free where over half of their orbital (or 35%, if that gives a whole number of them) lies on the host's few states nearest the edge, or nearly all on its nearest dozen, and the edge itself holds some. Two filled orbitals that share one such state evenly count as one. The plane waves reach 430 eV, with the PAW files B_GW, N_GW and Si_GW. Levels are from the doped cell's valence edge, and their ranges are over the k-points that were run. The dopant's own are the states with over a quarter of their weight on it, within the energies that were looked at. For these levels, an edge that isn't well defined is taken as the undoped cell's, aligned by the potential at the cores, or, in a cell with no free carriers or partly filled band, as its lowest empty level, if that is higher.", "known_error": "Which of a dopant's carriers are bound, and its own levels, weren't checked against measurements, and one dopant in a cell can't be a mixture of charge states. Mo on 6.25% of In₂O₃'s In sites has no free electrons here in HSE06, though measured Mo-doped films have 2 to 5×10²⁰ cm⁻³. In our tests on F in ZnO and Al in Si, a cutoff of 620 eV with finer grids moved the meta-GGAs' change of gap, Fermi level and mass by at most 1%. For Al in 54 atoms of Si, a finer k-mesh moved HSE06's by 3%, 1% and under 1%. The array's shape matters. For 147 dopants in two shapes of cell, scaled to one concentration, r²SCAN's change of gap differed by a median of 0.012 eV (28% of it), and for one in ten by over 0.04 eV, or more than its own size.", "HSE06, a screened hybrid": {"k_mesh": "3×3×3, through Γ", "spin": "It was started with a moment, and the array's moments are all parallel. An edge's level is the two spins' mean.", "outcome": "The dopant mixes so strongly with the host's valence band that its holes are neither clearly free nor clearly bound, so they are given no number, Fermi level or mass.", "moment_bohr_magnetons": {"in_the_dopant's_sphere": 0.22, "in_its_neighbours'": 0.27}, "undoped_gap_eV": 5.787, "conduction_edge": {"shift_eV": 0.021, "weight_kept_percent": 95, "on_the_dopant_percent": 8.1, "split_in_the_minority_spin_between": [{"shift_eV": 0.028, "weight_percent": 66}, {"shift_eV": 0.099, "weight_percent": 29}], "minority_spin_over_majority_eV": 0.058}, "valence_edge": {"note": "It isn't well defined, since the dopant spreads its weight over levels that lie well apart.", "split_in_the_majority_spin_between": [{"shift_eV": -0.813, "weight_percent": 57}, {"shift_eV": 1.902, "weight_percent": 37}]}, "impurity_bands_in_the_gap": [{"spin": "majority", "range_at_its_few_k_points_eV": [0.9, 1.9], "on_the_dopant_percent": 27, "on_its_neighbours_percent": 34, "can_hold_electrons": 2}, {"spin": "majority", "range_at_its_few_k_points_eV": [1.22, 1.9], "on_the_dopant_percent": 24, "on_its_neighbours_percent": 30, "can_hold_electrons": 1}, {"spin": "minority", "range_at_its_few_k_points_eV": [1.63, 2.67], "on_the_dopant_percent": 28, "on_its_neighbours_percent": 35, "can_hold_electrons": 2}, {"spin": "minority", "range_at_its_few_k_points_eV": [1.94, 2.67], "on_the_dopant_percent": 26, "on_its_neighbours_percent": 31, "can_hold_electrons": 1}], "dopant's_own_levels": [{"shell": "p", "spin": "majority", "range_at_its_few_k_points_eV": [1.02, 1.28], "on_the_dopant_percent": 28}, {"shell": "p", "spin": "minority", "range_at_its_few_k_points_eV": [1.75, 2.21], "on_the_dopant_percent": 28}], "energies_looked_at_eV": [-1.7, 9.3], "notes": ["Its k-mesh is too coarse to give a wide band's mean level or filling, and may part one such band into several entries."]}, "r²SCAN, a meta-GGA": {"k_mesh": "6×6×6, shifted off Γ", "spin": "It was started with a moment, and the array's moments are all parallel. An edge's level is the two spins' mean.", "outcome": "The dopant mixes so strongly with the host's valence band that its holes are neither clearly free nor clearly bound, so they are given no number, Fermi level or mass.", "moment_bohr_magnetons": {"cell": 0.99, "in_the_dopant's_sphere": 0.21, "in_its_neighbours'": 0.27}, "undoped_gap_eV": 4.99, "conduction_edge": {"shift_eV": 0.033, "weight_kept_percent": 95, "on_the_dopant_percent": 8.0, "split_in_the_minority_spin_between": [{"shift_eV": 0.049, "weight_percent": 66}, {"shift_eV": 0.121, "weight_percent": 29}], "minority_spin_over_majority_eV": 0.075}, "valence_edge": {"note": "It isn't well defined, since the dopant spreads its weight over levels that lie well apart.", "split_in_the_majority_spin_between": [{"shift_eV": -0.786, "weight_percent": 57}, {"shift_eV": 1.855, "weight_percent": 37}]}, "impurity_bands_in_the_gap": [{"spin": "majority", "mean_eV": 1.29, "range_eV": [0.87, 1.85], "filled_percent": 100, "on_the_dopant_percent": 26, "on_its_neighbours_percent": 32, "can_hold_electrons": 3}, {"spin": "minority", "mean_eV": 1.72, "range_eV": [1.32, 2.27], "filled_percent": 67, "on_the_dopant_percent": 27, "on_its_neighbours_percent": 33, "can_hold_electrons": 3}], "dopant's_own_levels": [{"shell": "p", "lies": "in the gap", "spin": "majority", "mean_eV": 1.15, "range_eV": [0.87, 1.44], "filled_percent": 100, "on_the_dopant_percent": 27}, {"shell": "p", "lies": "in the gap", "spin": "minority", "mean_eV": 1.62, "range_eV": [1.32, 1.91], "filled_percent": 86, "on_the_dopant_percent": 28}], "energies_looked_at_eV": [-1.3, 8.5]}, "TASK, a meta-GGA made for band gaps": {"k_mesh": "6×6×6, shifted off Γ", "spin": "It was started with a moment, and the array's moments are all parallel. An edge's level is the two spins' mean.", "outcome": "The dopant mixes so strongly with the host's valence band that its holes are neither clearly free nor clearly bound, so they are given no number, Fermi level or mass.", "moment_bohr_magnetons": {"cell": 0.99, "in_the_dopant's_sphere": 0.22, "in_its_neighbours'": 0.27}, "undoped_gap_eV": 5.445, "conduction_edge": {"shift_eV": 0.004, "weight_kept_percent": 95, "on_the_dopant_percent": 8.4, "split_in_the_minority_spin_between": [{"shift_eV": 0.028, "weight_percent": 66}, {"shift_eV": 0.09, "weight_percent": 29}], "minority_spin_over_majority_eV": 0.086}, "valence_edge": {"note": "It isn't well defined, since the dopant spreads its weight over levels that lie well apart.", "split_in_the_majority_spin_between": [{"shift_eV": -0.806, "weight_percent": 57}, {"shift_eV": 2.014, "weight_percent": 37}]}, "impurity_bands_in_the_gap": [{"spin": "majority", "mean_eV": 1.16, "range_eV": [0.96, 2.01], "filled_percent": 100, "on_the_dopant_percent": 28, "on_its_neighbours_percent": 34, "can_hold_electrons": 1}, {"spin": "majority", "mean_eV": 1.54, "range_eV": [1.05, 2.01], "filled_percent": 100, "on_the_dopant_percent": 26, "on_its_neighbours_percent": 30, "can_hold_electrons": 2}, {"spin": "minority", "mean_eV": 1.65, "range_eV": [1.46, 2.47], "filled_percent": 96, "on_the_dopant_percent": 29, "on_its_neighbours_percent": 35, "can_hold_electrons": 1}, {"spin": "minority", "mean_eV": 2.01, "range_eV": [1.54, 2.47], "filled_percent": 52, "on_the_dopant_percent": 27, "on_its_neighbours_percent": 31, "can_hold_electrons": 2}], "dopant's_own_levels": [{"shell": "p", "lies": "in the gap", "spin": "majority", "mean_eV": 1.28, "range_eV": [0.96, 1.62], "filled_percent": 100, "on_the_dopant_percent": 28}, {"shell": "p", "lies": "in the gap", "spin": "minority", "mean_eV": 1.8, "range_eV": [1.46, 2.36], "filled_percent": 81, "on_the_dopant_percent": 28}], "energies_looked_at_eV": [-1.3, 8.9]}, "LAK, a meta-GGA made for gaps and bonding": {"k_mesh": "6×6×6, shifted off Γ", "spin": "It was started with a moment, and the array's moments are all parallel. An edge's level is the two spins' mean.", "outcome": "The dopant mixes so strongly with the host's valence band that its holes are neither clearly free nor clearly bound, so they are given no number, Fermi level or mass.", "moment_bohr_magnetons": {"cell": 0.99, "in_the_dopant's_sphere": 0.22, "in_its_neighbours'": 0.27}, "undoped_gap_eV": 5.528, "conduction_edge": {"shift_eV": -0.019, "weight_kept_percent": 95, "on_the_dopant_percent": 8.1, "split_in_the_minority_spin_between": [{"shift_eV": 0.007, "weight_percent": 66}, {"shift_eV": 0.05, "weight_percent": 29}], "minority_spin_over_majority_eV": 0.077}, "valence_edge": {"note": "It isn't well defined, since the dopant spreads its weight over levels that lie well apart.", "split_in_the_majority_spin_between": [{"shift_eV": -0.802, "weight_percent": 56}, {"shift_eV": 1.888, "weight_percent": 37}]}, "impurity_bands_in_the_gap": [{"spin": "majority", "mean_eV": 1.32, "range_eV": [0.91, 1.89], "filled_percent": 100, "on_the_dopant_percent": 27, "on_its_neighbours_percent": 32, "can_hold_electrons": 3}, {"spin": "minority", "mean_eV": 1.78, "range_eV": [1.38, 2.32], "filled_percent": 67, "on_the_dopant_percent": 27, "on_its_neighbours_percent": 33, "can_hold_electrons": 3}], "dopant's_own_levels": [{"shell": "p", "lies": "in the gap", "spin": "majority", "mean_eV": 1.19, "range_eV": [0.91, 1.51], "filled_percent": 100, "on_the_dopant_percent": 28}, {"shell": "p", "lies": "in the gap", "spin": "minority", "mean_eV": 1.69, "range_eV": [1.38, 2.22], "filled_percent": 81, "on_the_dopant_percent": 28}], "energies_looked_at_eV": [-1.3, 9.0]}}, "run_times": ["PBEsol relaxation of a doped cell in VASP, 6 runs (64 atoms): 115 to 281 s each on 8 vCPUs (AMD EPYC, Intel Xeon).", "r²SCAN relaxation of a doped cell in VASP, 3 runs (32 to 64 atoms): 299 to 422 s each on 8 vCPUs (AMD EPYC).", "r²SCAN relaxation of a doped cell in VASP (64 atoms): 2,054 s on 32 vCPUs (Intel Xeon).", "r²SCAN relaxation of a doped cell in VASP (64 atoms): 182 s on 16 vCPUs (AMD EPYC).", "r²SCAN stress of the doped cell in VASP (32 atoms): 490 s on 8 vCPUs (AMD EPYC).", "r²SCAN stress of the undoped cell in VASP (32 atoms): 219 s on 8 vCPUs (AMD EPYC).", "r²SCAN bands of the doped cell in VASP (32 atoms): 474 s on 8 vCPUs (Intel Xeon).", "r²SCAN bands of the undoped cell in VASP (32 atoms): 164 s on 8 vCPUs (Intel Xeon).", "TASK bands of the doped cell in VASP (32 atoms): 264 s on 8 vCPUs (AMD EPYC).", "TASK bands of the undoped cell in VASP (32 atoms): 114 s on 8 vCPUs (Intel Xeon).", "LAK bands of the doped cell in VASP (32 atoms): 206 s on 8 vCPUs (AMD EPYC).", "LAK bands of the undoped cell in VASP (32 atoms): 155 s on 8 vCPUs (AMD EPYC).", "HSE06 bands of the doped cell in VASP (32 atoms): 1,131 s on 32 vCPUs (AMD EPYC).", "HSE06 bands of the undoped cell in VASP (32 atoms): 297 s on 32 vCPUs (AMD EPYC)."]}